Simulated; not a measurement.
{"formula": "MgPd2Al3", "space_group": "P6/mmm", "property": "relaxed structure and formation energy", "method": {"name": "r²SCAN", "program": "dft", "known_error": "On alloys and other crystals with few anions or none in our tests, it missed measured formation enthalpies by 0.05 eV per atom and volumes by 1.5% on average. Its competing phases and elements may have used any of our builds. Put on one zero, their energies agreed within 0.13 meV per atom in nine of ten, but about one magnetic run in fifty ended in another state."}, "notes": ["A learned potential took the relaxation's first steps, and DFT finished it. No distortion of lower symmetry was looked for, except any that an order of spins or orbitals brings, so the crystal may be unstable against one.", "The hull is built from a list of measured and predicted phases of these elements, in the same method. Most of those were relaxed by a learned potential and then loosely by DFT, which in a few left the potential's cell as it was.", "In our tests the cohesive energies of 22 transition metals missed by 0.4 eV per atom on average, and a compound carries its elements' errors in proportion.", "The states at the Fermi level are averaged over about 0.1 eV.", "A label such as Mg1 counts that element's sites, in the structure's order.", "The formation energy is relative to hcp Mg, fcc Pd (ferromagnetic in r²SCAN, unlike the real metal; the moments lower that metal by about 10 meV per Pd atom) and fcc Al.", "Our list of phases has no other structure of this formula, so none was compared."], "structure": {"cell": {"a": 9.073, "c": 4.239}, "sites": [["Mg", "1a", 0, 0, 0], ["Mg", "2d", "1/3", "2/3", 0.5], ["Pd", "6l", 0.1815, 0.363, 0], ["Al", "3f", 0.5, 0, 0], ["Al", "6k", 0.3093, 0, 0.5]], "relaxed_in": "r²SCAN", "before_relaxation": {"source": "a guess, made by putting other elements into another crystal's structure, and relaxing or resizing it with learned potentials", "space_group": "P6/mmm", "cell": {"a": 9.121, "c": 4.188}, "sites": [["Mg", "1a", 0, 0, 0], ["Mg", "2d", "1/3", "2/3", 0.5], ["Pd", "6l", 0.1836, 0.3672, 0], ["Al", "3f", 0.5, 0, 0], ["Al", "6k", 0.304, 0, 0.5]]}}, "values": {"formation_energy_eV_per_atom": -0.632, "energy_above_hull_meV_per_atom": 55, "cohesive_energy_eV_per_atom": 4.08, "band_gap_eV": 0.0, "states_at_fermi_level_per_eV_per_atom": 0.26, "unenhanced_sommerfeld_coefficient_mJ_per_K2_per_mol_of_atoms": 0.62, "density_g_per_cm3": 5.24, "volume_Å3_per_atom": 16.79, "magnetic_order": "none", "dimensions_of_bonding": 3, "is_polar": false, "nearest_neighbours_Å": {"Pd–Al": 2.51, "Mg–Pd": 2.85, "Mg–Al": 3.14}, "neighbours": {"Mg1": "6 Pd at 2.85 Å and 12 Al at 3.52 Å", "Mg2": "12 Al (6 at 3.14 and 6 at 3.37 Å) and 6 Pd at 3.19 Å", "Pd": "6 Al (2 at 2.51 and 4 at 2.58 Å), 2 Pd at 2.85 Å and 3 Mg (1 at 2.85 and 2 at 3.19 Å)", "Al1": "4 Pd at 2.51 Å, 4 Al at 2.74 Å and 4 Mg at 3.37 Å", "Al2": "4 Pd at 2.58 Å, 4 Al (2 at 2.74 and 2 at 2.81 Å) and 4 Mg (2 at 3.14 and 2 at 3.52 Å) [1 more Al at 3.46 Å]"}, "lowest_mixture_of_other_formulas": [{"formula": "Mg2Pd2Al3", "space_group": "C2/m", "share_of_atoms": 0.583, "formation_energy_eV_per_atom": -0.603, "structure_is_from": "OQMD"}, {"formula": "Pd2Al3", "space_group": "P-3m1", "share_of_atoms": 0.417, "formation_energy_eV_per_atom": -0.804, "structure_is_from": "the Materials Project"}], "energy_above_that_mixture_meV_per_atom": 55}, "notes_on_the_results": {"notes": ["The relaxed crystal is itself among the listed phases, one built by analogy with a form of CaPd₂Al₃.", "No lower state came from starting with parallel spins."]}, "run_times": {"relaxation_and_ground_state": ["The learned potential PET-MAD, first guess at the structure, which DFT may not use (18 atoms): 10 s on 4 vCPUs (AMD EPYC).", "r²SCAN single point, 4 runs (18 atoms): from 9 s (144 k-points, light settings) to 28 s (144 k-points, spin-polarised, light settings) on 4 vCPUs, summing to 67 s.", "r²SCAN single point (18 atoms, 432 k-points): 9 s on 16 vCPUs (Intel Xeon).", "r²SCAN relaxation (18 atoms, 144 k-points, 5 steps): 12 s on 16 vCPUs (Intel Xeon).", "r²SCAN single point with band energies (18 atoms, 225 k-points, bands at 98 k-points): 8 s on 16 vCPUs (AMD EPYC).", "Together these used 13 vCPU-minutes."]}}